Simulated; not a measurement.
{"step": "SiH3Cl* → SiH2Cl* + H*", "face": "CoSi₂(111)", "about": "Part of a network of reactions for the thermal atomic layer deposition of CoSi2 on itself. The slab was cut from the crystal at rev-vdW-DF2's lattice (a = 5.349 Å), and is 10.7 Å thick, with its lowest 50% of atoms held and Si outermost. In rev-vdW-DF2 it had the lowest surface energy of 18 endings of 9 low-index faces that aren't polar, each in its smallest cell, at chemical potentials midway between those of the film's equilibria with its two neighbouring solids. In rev-vdW-DF2's tests of this slab with Cl, CO and an adatom, a finer k-mesh than the energies' moved an energy of adsorption by up to 0.02 eV (1.6%), a wider cell (where the site was the same) by 0.01 eV (1.2%), and more held layers by 0.09 eV (7.5%), where the percentages are of those energies' mean size.", "method": "Plane-wave PAW DFT in our DFT code. rev-vdW-DF2 made the structures and vibrations, from starts that learned potentials proposed, and r²SCAN+rVV10, optB88-vdW and RPBE are single points on those structures. optB88-vdW is close kin to rev-vdW-DF2, so their agreement shows little, and RPBE has no dispersion, so it binds large fragments too weakly. A star marks what is adsorbed. Each fragment is alone in its cell on a clean face, where a film that grows is crowded and rough. Energies are electronic, with no zero-point energy unless they say so. The slab is Co36Si72, with its lowest 54 atoms held, in a cell of 1.12 nm² by 30 Å, with a dipole correction. Its k-mesh is 2×2 shifted for structures and 3×3 shifted for energies, which are extrapolated from a Gaussian smearing of 0.2 eV. Each energy had a search for lower electronic states. rev-vdW-DF2's also tested for a magnet, and the other methods have spin only where it found one. Wavenumbers are with the slab held still, so by the reduced mass the stretch of a bond to one of its atoms is too low, by up to about half where that atom is much the lighter. Reactants and products are each at their lowest found, and apart, from runs that aren't among those timed here. For a metal complex that any cycle doses, a whole silane, H2, O2, O3 and N2O, that is only among the forms in which it lands from the gas. Free molecules and solids were relaxed in rev-vdW-DF2 too, in cells and meshes of their own, and each method has one cutoff for them and the slab. Atoms count as bonded within 1.22 times the sum of their covalent radii plus 0.1 Å, and hollows of different stacking aren't told apart.", "search": "The learned potential PET-MAD began 18 scans and 40 guesses with the bonds half made, and refined the lowest, which it also tried at 24 other places. Another learned potential climbed from 32 copies of the lowest tops. DFT tried 3 of the lowest paths, and a lower one may exist. Moves between sites and conformers are taken to be faster than the step. One calculator jumped between all these structures, which is the likely cause of any warning on its trajectory's energy.", "known_errors": ["Against 15 barriers of small molecules on Ru, Rh, Ir and NiAl, derived from measurements (three are those of functionals that match molecular beams, one of them RPBE), the mean absolute error was 0.41 eV (46% of the mean size) in rev-vdW-DF2, 0.50 (55%) in r²SCAN+rVV10, 0.35 (39%) in optB88-vdW and 0.16 (18%) in RPBE. On average rev-vdW-DF2 put the 7 from the gas 0.56 eV (77%) too low, the 5 splittings on the surface 0.29 eV (31%) too low and the 3 recombinations 0.28 eV (22%) too high. In rev-vdW-DF2, 29 differences between them of over 0.2 eV (0.87 on average) were 58% off, and 86% had the right sign. So rev-vdW-DF2 missed our pass mark (0.2 eV and 25%, with differences under 50% off and 85% right in sign). RPBE met it. Trends between faces are barely tested. No measured case had a halogen, a precursor or a large ligand, or was on Mo or a silicide.", "A random 162 steps were searched again on PET-MAD alone, about three times as hard and from another seed. In rev-vdW-DF2 its top was over 0.1 eV lower (about 14% of a typical barrier) in 24, and that much higher in 11. Only 10 of the lower ones were converged saddles that lead to the products, and those were at most 0.5 eV lower.", "As a test of the program alone, VASP made r²SCAN+rVV10 single points on the same structures for 1099 steps of smaller fragments without spin. Its barriers differed from our DFT code's by a mean 0.004 eV (0.6% of their mean size), and by at most 0.03."], "outcome": "The top is a saddle that was converged on DFT's forces, with a negative curvature along its mode. DFT relaxations from its two sides gave the structures before and after it. Those could stop at 0.05 eV/Å, so either may be a shelf and no true minimum. It's the highest point of a path of several stages, not all of which DFT followed. ", "top_above_the_reactants_eV": {"rev-vdW-DF2": 0.33, "r²SCAN+rVV10": 0.24, "optB88-vdW": 0.39, "RPBE": 0.4, "range": "0.16 eV, 47% of their mean size (0.15 eV without RPBE)"}, "top_above_the_free_molecule_eV": {"rev-vdW-DF2": 0.04, "r²SCAN+rVV10": -0.06, "optB88-vdW": 0.02, "RPBE": 0.54, "range": "0.60 eV, 364% of their mean size (0.10 eV without RPBE)", "signs": "differ"}, "reaction_energy_eV": {"rev-vdW-DF2": -1.05, "r²SCAN+rVV10": -1.31, "optB88-vdW": -0.88, "RPBE": -0.82, "range": "0.49 eV, 48% of their mean size (0.43 eV without RPBE)", "signs": "agree"}, "rates": {"about": "By transition-state theory, at kT/h over the highest in free energy of the top and the two sides, with no tunnelling, diffusion or count of equivalent paths. Where two fragments meet, a constant is per site, and is to be multiplied by both coverages. The adsorbate's atoms vibrate harmonically on a rigid slab, with imaginary modes and those under 50 cm⁻¹ raised to that, which understates the entropy of what is loosely bound.", "°C": [200, 300, 400], "forward": {"rev-vdW-DF2_zero_point_change_to_the_top_eV": -0.04, "rev-vdW-DF2_prefactor_over_the_top_at_300_°C_per_s": "3.1e+12", "log10_rate_constant_per_s": {"rev-vdW-DF2": [9.4, 10.0, 10.4], "r²SCAN+rVV10": [10.4, 10.8, 11.1], "optB88-vdW": [8.8, 9.5, 10.0], "RPBE": [8.7, 9.4, 9.9], "range": [1.7, 1.4, 1.2], "range_without_RPBE": [1.6, 1.3, 1.1]}}, "backward": {"rev-vdW-DF2_zero_point_change_to_the_top_eV": -0.01, "rev-vdW-DF2_prefactor_over_the_top_at_300_°C_per_s": "8.0e+13", "log10_rate_constant_per_s": {"rev-vdW-DF2": [-0.8, 1.8, 3.7], "r²SCAN+rVV10": [-2.6, 0.4, 2.4], "optB88-vdW": [0.4, 2.8, 4.5], "RPBE": [0.9, 3.3, 4.9], "range": [3.5, 2.9, 2.5], "range_without_RPBE": [3.0, 2.4, 2.1]}}, "from_the_gas": {"about": "Of an ideal gas that is trapped at every collision, and then either leaves or takes this step, on 15 sites a nm².", "collisions_per_site_and_s_at_10_Pa": [9900.0, 9000.0, 8300.0], "log10_chance_per_collision": {"rev-vdW-DF2": [-3.0, -2.8, -2.6], "r²SCAN+rVV10": [-1.9, -1.9, -1.9], "optB88-vdW": [-2.8, -2.6, -2.5], "RPBE": [-8.3, -7.1, -6.3], "range": [6.4, 5.2, 4.4], "range_without_RPBE": [1.1, 0.9, 0.7]}}}, "in_rev-vdW-DF2": {"apart": {"SiH3Cl*": "no bond to the slab", "H*": "H to 1 Co and 1 Si", "SiH2Cl*": "Si to 1 Co and 1 Si"}, "along_the_path": {"before": {"eV_against_the_top_on_the_structures_mesh": -0.33, "parting_Si1–H2_Å": 1.49, "bonded": "no bond to the slab"}, "top": {"eV_against_the_top_on_the_structures_mesh": 0.0, "parting_Si1–H2_Å": 1.53, "bonded": "no bond to the slab"}, "after": {"eV_against_the_top_on_the_structures_mesh": -0.75, "parting_Si1–H2_Å": 2.05, "bonded": "Si to 1 Co and 2 Si; H to 1 Co and 1 Si"}}, "at_the_top": {"bonds_to_the_slab_Å": "none, and the nearest contact is 2.07 Å", "own_bonds_Å": {"Si1–H2": 1.53, "Si1–H3": 1.49, "Si1–H4": 1.49, "Si1–Cl5": 2.06}, "bader_charge_e": -0.0, "bader_charges_e": {"Si1": 2.63, "H2": -0.62, "H3": -0.63, "H4": -0.63, "Cl5": -0.75}, "work_function_eV": {"clean": 5.15, "with_it": 4.88}, "largest_move_of_a_slab_atom_Å": 0.12, "wavenumbers_cm-1": "81i 15i 13 20 49 101 525 600 618 841 844 895 1772 2169 2193", "structure_Å": "Si1 0.00 0.00 3.00; H2 -0.02 0.05 1.47; H3 1.27 0.61 3.48; H4 -1.21 0.70 3.52; Cl5 -0.07 -1.99 3.52"}}, "notes": ["SiH3Cl* is taken as it lands from the gas, with no full bond from its Si to the slab. A form with one may be much lower, and may be the one in which it lands on another face.", "In RPBE the reactant lies above the free molecule at this structure, so that method's rates here mean little."], "run_times": ["a search for a fragment's poses with the learned potential PET-MAD (113 atoms): 279 s on 16 vCPUs (AMD EPYC).", "a search for a step's saddles with the learned potential PET-MAD (113 atoms): 3,178 s on 16 vCPUs (AMD EPYC).", "rev-vdW-DF2 search for a saddle and its ends in our DFT code, with the learned potential PET-MAD choosing the steps, 2 runs (113 atoms): 538 to 1,543 s each on 16 vCPUs (AMD EPYC).", "rev-vdW-DF2 relaxation of a slab in our DFT code (108 atoms): 32 s on 16 vCPUs (AMD EPYC).", "rev-vdW-DF2 single point on a slab in our DFT code, with a search for lower electronic states, 3 runs (108 to 113 atoms): 27 to 425 s each on 16 vCPUs (AMD EPYC).", "r²SCAN+rVV10 single point on a slab in our DFT code, with a search for lower electronic states, 2 runs (108 to 113 atoms): 159 to 249 s each on 16 vCPUs (AMD EPYC).", "optB88-vdW single point on a slab in our DFT code, with a search for lower electronic states, 2 runs (108 to 113 atoms): 43 to 73 s each on 16 vCPUs (AMD EPYC).", "RPBE single point on a slab in our DFT code, with a search for lower electronic states, 2 runs (108 to 113 atoms): 38 to 69 s each on 16 vCPUs (AMD EPYC).", "searches for saddles and their ends with a learned potential, and not DFT (113 atoms): 20 s on one shared H100.", "rev-vdW-DF2 force constants of an adsorbate by finite differences in our DFT code (113 atoms): 514 s on 16 vCPUs (AMD EPYC)."]}